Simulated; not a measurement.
{"material": "amorphous SiO₂/largely crystalline HfO₂ with an oxide layer of 50% Hg and 50% Zr", "family": "dipole layers between amorphous silica and largely crystalline hafnia", "design": {"dopant": "Zr", "codopant": "Hg", "share": 50}, "added_cations_1e14_per_cm2": {"Hg": 3.63, "Zr": 3.63}, "method": "Learned potentials made this structure. NEP89 quenched the two films, and PET-MAD relaxed them, and then, with every mass set to 25 u, melted the middle of the stack at 5000 K, held it at 3200 K for 4.5 ps, cooled it to 1400 K in 9 ps and then to 100 K, and relaxed it. r²SCAN at 500 eV (PAW, Γ point, dipole correction) then relaxed it for up to 12 steps, towards 0.12 eV/Å. Atoms tagged 0 stayed where the potentials put them, and those tagged 2 moved as one body. The undoped stacks' and crystalline oxides' values were calculated beforehand in the DFT code, with the same PAW files. A threshold shift is the vacuum step of a blank, which is the same stack with a layer of HfO₂, less this stack's.", "check_against_measurements": "This method missed its check: for six elements, differences between mean shifts were 0.32 V off, where 0.25 was allowed and predicting no change gives 0.44. That supports a large change's direction, and not its size. The other quantities are unchecked. No measured shift was compared for Hg. No measured shift was compared for Zr.", "limits": "There is no silicon channel, gate metal or fixed charge, and the layer was put at the interface by hand. The potentials have no explicit long-range electrostatics. PET-MAD's energies favour large dipoles more than r²SCAN's do, so it probably exaggerates differences between layers. The slab's free faces can set its gap. The melt's height is fixed by an assumed volume for each oxide, which the added thickness mostly repeats.", "note": "This is one small glass. Its step scatters from glass to glass by 0.6 to 1.2 V, depending on the layer, so only the mean of many is a prediction. A state's shares are as the DFT code divides it among the atoms, and another division would give other shares.", "zero_of_the_shifts": "The blank only adds HfO₂ to HfO₂, which should shift nothing, yet its vacuum step lies 0.26 ± 0.05 V from that of the stack with no layer, for an unknown cause. So the zero of these shifts is unsure by about that much, and those from the blank were mostly more negative than the measured ones.", "r2SCAN": {"vacuum_step_hafnia_less_silica_eV": -1.145, "slab_gap_eV": 3.036, "highest_filled_state_shares": {"Si": 0.01, "O": 0.84, "Hf": 0.02, "Zr": 0.01, "Hg": 0.12}, "lowest_empty_state_shares": {"Si": 0.02, "O": 0.52, "Hf": 0.03, "Zr": 0.07, "Hg": 0.37}, "threshold_shift_V": -0.696, "largest_force_left_eV_per_angstrom": 0.114, "dopants": {"Hg": {"effective_coordination_number": 2.28, "oxygen_bond_angstrom": 2.048, "share_of_its_oxygens_on_Si": 0.38, "share_of_its_oxygens_on_Hf": 0.25}, "Zr": {"effective_coordination_number": 5.37, "oxygen_bond_angstrom": 2.08, "share_of_its_oxygens_on_Si": 0.24, "share_of_its_oxygens_on_Hf": 0.59}}, "Si_O_Si_bridges": 45, "oxygens_on_one_Si": 6, "O_O_bonds": 0}, "structure_from_the_learned_potentials": {"cell_angstrom": [10.5, 10.5, 29.0], "elements": "Si O O O O Si Si O O O Si O Si O O Si Si O Si Si O O O O O O O Si O O Si O O O O O O O Si O Si Si O O Si O Si O O O O Si O O O O Si O O O Si O O Si O O Si O O Si Si Si O O O O Hf O O Hf Hf O O O O O Hf O O O O O Hf O O O Hf O O O O O O Hf O O Hf Hf Hf O O O O O Hf O O Hf Hf Hf O O Hf O O Hf O O O O Hf Hf O O Hf O Hf O Hf Hf O Hf Hf O O O O Zr O Zr O O Zr O Zr O O Hg O O Hg Hg O Hg", "tags": "11111010010010001101010101001101001111001001101010010010000111100101101111211121121112111212112221221111212212122111111222222121212211222212222211111111111111111111", "positions_angstrom": [[5.306, 5.152, 9.931], [5.634, 8.038, 12.031], [1.375, 8.506, 11.68], [7.461, 3.049, 16.256], [8.766, 6.331, 15.096], [1.683, 9.349, 5.831], [9.132, 6.894, 9.526], [3.358, 4.165, 8.426], [4.925, 0.256, 5.588], [8.12, 7.904, 10.354], [9.61, 0.079, 6.015], [5.833, 0.377, 8.055], [3.844, 2.894, 11.388], [0.012, 7.313, 8.707], [5.95, 8.423, 5.259], [5.747, 9.278, 8.325], [7.284, 2.976, 9.445], [2.57, 3.13, 12.327], [7.364, 8.308, 6.103], [6.434, 1.527, 11.818], [2.105, 6.207, 7.674], [9.68, 5.95, 10.704], [8.967, 1.576, 5.837], [7.942, 4.5, 13.288], [4.511, 8.769, 7.38], [5.526, 9.059, 9.851], [7.072, 8.589, 7.686], [4.584, 9.181, 5.785], [8.171, 3.757, 10.553], [3.564, 9.87, 11.365], [1.116, 0.447, 8.136], [5.038, 2.19, 12.306], [8.209, 4.13, 6.527], [3.106, 8.949, 5.108], [7.771, 7.012, 12.797], [0.952, 6.106, 12.618], [6.555, 1.776, 10.232], [6.18, 10.455, 12.039], [8.014, 2.541, 6.759], [8.266, 6.064, 8.427], [6.981, 7.312, 11.42], [0.682, 6.831, 7.302], [0.907, 7.991, 6.224], [1.317, 0.636, 12.107], [5.109, 9.416, 11.368], [1.533, 2.036, 8.121], [8.577, 3.566, 12.102], [8.243, 2.182, 8.331], [1.604, 5.153, 10.195], [2.145, 10.183, 7.142], [6.48, 2.259, 6.351], [1.911, 9.967, 11.165], [10.131, 0.107, 7.572], [10.202, 5.732, 6.646], [4.546, 4.31, 11.06], [7.892, 6.78, 5.934], [8.597, 5.654, 6.878], [3.987, 2.076, 7.161], [8.492, 9.428, 5.695], [6.453, 6.005, 10.658], [0.438, 5.214, 11.366], [4.123, 6.195, 9.415], [6.15, 4.075, 8.961], [5.31, 1.259, 6.792], [0.48, 10.253, 5.137], [3.476, 2.152, 9.942], [3.064, 2.584, 8.359], [1.429, 10.296, 9.623], [2.21, 7.804, 14.212], [2.675, 5.5, 8.994], [1.07, 7.696, 13.078], [7.595, 5.945, 13.987], [8.973, 0.282, 17.956], [9.172, 2.84, 18.142], [2.041, 9.219, 22.079], [0.419, 8.39, 16.472], [7.298, 9.314, 18.514], [3.558, 3.225, 16.142], [9.039, 9.219, 22.077], [3.836, 9.384, 18.52], [2.179, 6.704, 19.806], [3.791, 8.893, 23.891], [2.169, 8.046, 18.192], [3.64, 2.65, 19.729], [0.193, 0.047, 20.119], [2.037, 1.247, 21.877], [0.262, 4.093, 18.761], [0.272, 5.356, 20.319], [2.047, 0.053, 18.24], [5.54, 3.968, 22.077], [7.31, 2.592, 19.859], [9.041, 3.971, 22.081], [5.593, 6.693, 19.767], [3.936, 5.945, 16.883], [3.79, 1.2, 23.832], [0.289, 6.452, 23.842], [3.792, 10.332, 22.361], [6.337, 5.865, 17.939], [7.29, 6.451, 23.837], [2.041, 3.971, 22.076], [0.385, 7.825, 19.958], [5.546, 0.252, 18.268], [3.778, 0.153, 20.198], [5.427, 1.671, 19.705], [0.293, 3.641, 23.89], [7.312, 7.865, 20.025], [5.54, 7.747, 23.467], [0.289, 10.334, 22.362], [7.371, 4.131, 18.458], [7.289, 3.641, 23.892], [0.239, 2.606, 20.148], [0.289, 8.895, 23.89], [9.038, 1.247, 21.88], [5.475, 3.349, 18.322], [3.467, 4.061, 18.002], [3.843, 7.94, 20.014], [4.0, 8.489, 16.366], [9.028, 1.427, 19.778], [9.061, 6.773, 19.772], [9.039, 7.747, 23.468], [9.041, 6.498, 21.883], [3.791, 6.451, 23.839], [5.539, 2.496, 23.467], [5.538, 1.246, 21.881], [0.29, 1.201, 23.834], [1.991, 1.479, 19.704], [7.288, 8.892, 23.892], [9.132, 0.014, 15.088], [5.538, 6.494, 21.884], [9.143, 5.368, 18.273], [9.04, 2.496, 23.466], [2.039, 7.748, 23.471], [5.569, 8.208, 18.321], [7.288, 5.288, 20.22], [0.29, 5.086, 22.368], [5.541, 9.218, 22.075], [3.791, 5.085, 22.366], [7.291, 1.2, 23.838], [0.417, 9.198, 18.485], [7.291, 5.083, 22.365], [2.039, 6.498, 21.886], [2.04, 2.496, 23.463], [7.291, 10.334, 22.364], [3.79, 3.642, 23.891], [1.759, 2.873, 18.124], [10.178, 8.261, 13.722], [3.875, 5.383, 20.039], [2.335, 7.219, 16.166], [6.21, 6.051, 14.794], [5.579, 7.139, 16.444], [10.208, 3.864, 12.06], [9.064, 8.256, 18.295], [9.194, 8.416, 15.52], [10.394, 2.588, 15.476], [8.933, 1.693, 16.353], [7.433, 0.048, 20.18], [1.627, 5.414, 15.5], [2.416, 4.14, 14.072], [7.287, 8.554, 16.372], [1.811, 5.404, 18.28], [10.493, 0.37, 13.558], [5.497, 3.09, 15.739], [7.854, 2.1, 12.493], [10.02, 4.634, 15.382]]}, "structure_after_r2SCAN": {"cell_angstrom": [10.5, 10.5, 29.0], "elements": "Si O O O O Si Si O O O Si O Si O O Si Si O Si Si O O O O O O O Si O O Si O O O O O O O Si O Si Si O O Si O Si O O O O Si O O O O Si O O O Si O O Si O O Si O O Si Si Si O O O O Hf O O Hf Hf O O O O O Hf O O O O O Hf O O O Hf O O O O O O Hf O O Hf Hf Hf O O O O O Hf O O Hf Hf Hf O O Hf O O Hf O O O O Hf Hf O O Hf O Hf O Hf Hf O Hf Hf O O O O Zr O Zr O O Zr O Zr O O Hg O O Hg Hg O Hg", "tags": "11111010010010001101010101001101001111001001101010010010000111100101101111211121121112111212112221221111212212122111111222222121212211222212222211111111111111111111", "positions_angstrom": [[5.301, 5.119, 9.933], [5.724, 7.97, 12.047], [1.488, 8.35, 11.549], [7.783, 2.732, 16.077], [8.992, 6.094, 14.967], [1.683, 9.349, 5.831], [9.157, 6.854, 9.532], [3.358, 4.165, 8.426], [4.925, 0.256, 5.588], [8.166, 7.869, 10.366], [9.61, 0.079, 6.015], [5.833, 0.377, 8.055], [3.915, 2.809, 11.352], [0.012, 7.313, 8.707], [5.95, 8.423, 5.259], [5.747, 9.278, 8.325], [7.255, 2.949, 9.419], [2.626, 2.959, 12.271], [7.364, 8.308, 6.103], [6.493, 1.439, 11.762], [2.105, 6.207, 7.674], [9.702, 5.87, 10.68], [8.967, 1.576, 5.837], [8.137, 4.31, 13.202], [4.511, 8.769, 7.38], [5.564, 8.977, 9.84], [7.072, 8.589, 7.686], [4.584, 9.181, 5.785], [8.167, 3.707, 10.507], [3.628, 9.791, 11.33], [1.116, 0.447, 8.136], [5.123, 2.133, 12.275], [8.209, 4.13, 6.527], [3.106, 8.949, 5.108], [7.893, 6.87, 12.74], [1.054, 5.922, 12.531], [6.548, 1.725, 10.184], [6.229, 10.378, 11.998], [8.014, 2.541, 6.759], [8.266, 6.064, 8.427], [7.045, 7.23, 11.414], [0.682, 6.831, 7.302], [0.907, 7.991, 6.224], [1.388, 0.497, 12.036], [5.164, 9.322, 11.36], [1.533, 2.036, 8.121], [8.686, 3.392, 11.991], [8.243, 2.182, 8.331], [1.597, 5.06, 10.118], [2.145, 10.183, 7.142], [6.48, 2.259, 6.351], [1.986, 9.844, 11.09], [10.131, 0.107, 7.572], [10.202, 5.732, 6.646], [4.566, 4.261, 11.066], [7.892, 6.78, 5.934], [8.597, 5.654, 6.878], [3.987, 2.076, 7.161], [8.492, 9.428, 5.695], [6.477, 5.952, 10.635], [0.462, 5.086, 11.289], [4.117, 6.178, 9.451], [6.124, 4.044, 8.942], [5.31, 1.259, 6.792], [0.48, 10.253, 5.137], [3.54, 2.103, 9.897], [3.064, 2.584, 8.359], [1.466, 10.239, 9.581], [2.493, 7.577, 13.983], [2.675, 5.5, 8.994], [1.263, 7.505, 12.949], [7.8, 5.746, 13.876], [9.351, -0.114, 17.752], [9.522, 2.443, 17.965], [2.441, 8.8, 21.853], [0.831, 8.214, 16.249], [7.667, 8.92, 18.31], [3.907, 2.968, 15.901], [9.44, 8.8, 21.851], [4.208, 8.994, 18.312], [2.557, 6.306, 19.595], [4.192, 8.474, 23.665], [2.52, 7.653, 18.0], [4.018, 2.261, 19.529], [0.581, -0.352, 19.907], [2.437, 0.827, 21.651], [0.646, 3.673, 18.543], [0.625, 4.943, 20.092], [2.436, -0.34, 18.039], [5.94, 3.548, 21.851], [7.683, 2.189, 19.658], [9.441, 3.552, 21.854], [5.974, 6.293, 19.566], [4.222, 5.661, 16.694], [4.19, 0.781, 23.605], [0.689, 6.033, 23.616], [4.192, 9.913, 22.135], [6.667, 5.46, 17.741], [7.691, 6.032, 23.611], [2.442, 3.552, 21.85], [0.738, 7.42, 19.736], [5.945, -0.142, 18.06], [4.175, -0.235, 19.981], [5.806, 1.27, 19.494], [0.693, 3.222, 23.664], [7.733, 7.458, 19.785], [5.94, 7.328, 23.241], [0.69, 9.915, 22.136], [7.718, 3.724, 18.257], [7.689, 3.222, 23.666], [0.63, 2.2, 19.929], [0.69, 8.476, 23.664], [9.438, 0.828, 21.654], [5.844, 2.926, 18.108], [3.837, 3.68, 17.803], [4.206, 7.539, 19.814], [4.352, 8.213, 16.202], [9.406, 1.022, 19.573], [9.45, 6.356, 19.526], [9.44, 7.328, 23.242], [9.442, 6.079, 21.657], [4.192, 6.032, 23.613], [5.94, 2.076, 23.241], [5.938, 0.827, 21.655], [0.69, 0.782, 23.608], [2.382, 1.086, 19.49], [7.689, 8.473, 23.666], [9.293, -0.298, 14.965], [5.938, 6.075, 21.658], [9.525, 4.96, 18.014], [9.441, 2.077, 23.24], [2.44, 7.329, 23.245], [5.933, 7.823, 18.168], [7.689, 4.889, 19.995], [0.691, 4.667, 22.142], [5.942, 8.798, 21.849], [4.191, 4.666, 22.14], [7.691, 0.781, 23.612], [0.795, 8.822, 18.287], [7.691, 4.664, 22.139], [2.439, 6.079, 21.66], [2.441, 2.077, 23.237], [7.692, 9.915, 22.138], [4.19, 3.223, 23.665], [2.152, 2.459, 17.899], [10.397, 8.042, 13.645], [4.285, 4.982, 19.811], [2.648, 7.002, 15.937], [6.405, 5.744, 14.639], [5.865, 6.798, 16.302], [10.305, 3.676, 11.881], [9.451, 7.822, 17.968], [9.486, 8.127, 15.48], [10.677, 2.347, 15.313], [9.248, 1.376, 16.178], [7.829, -0.357, 19.971], [1.799, 5.233, 15.425], [2.53, 3.945, 14.011], [7.566, 8.247, 16.213], [2.206, 4.961, 18.141], [10.587, 0.139, 13.447], [5.84, 2.854, 15.497], [7.956, 1.94, 12.382], [10.18, 4.368, 15.291]]}, "run_times": ["melt and quench of 2 cells with the learned potential PET-MAD, 64 runs (164 atoms): 2,432 to 6,068 s each on 4 vCPUs (AMD EPYC, Intel Xeon).", "r²SCAN relaxation, 117 runs (164 atoms): 139 to 2,108 s each on 16 vCPUs (AMD EPYC, Intel Xeon).", "HSE06 single point, 2 runs (164 atoms): 415 to 482 s each on 16 vCPUs (AMD EPYC)."]}